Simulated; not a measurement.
{"property": "how strain changes a hop's barrier", "host": "zinc-blende BAs", "formula": "BAs", "defect": "an interstitial Au", "symbol": "Au_i", "method": "Plane-wave PAW DFT, in a supercell of 256 sites with one k-point away from Γ, Gaussian smearing of 0.01 eV and no symmetry, at 0 K and without vibrations, dispersion or spin–orbit coupling. The starts are the lowest form and the highest saddle of the lowest path for long-range travel that a search with elastic bands had found in r²SCAN, without strain and with an older build. r²SCAN relaxed the atoms to 0.005 eV/Å without strain, and to 0.01 at each strain of the series. The saddle, to twice those forces, came from a minimum-mode search that tested its curvature and order once but not its ends, and was mostly followed by relaxations across that mode and our own Newton steps along it. HSE06 and PBEsol each moved the atoms again, without strain. Each method has its own lattice and elastic constants, and its cutoff's middle is 450 eV in r²SCAN, 390 eV in HSE06 and 390 eV in PBEsol. Each relaxed cell was searched for lower electronic states. A strained one starts from the unstrained structure and magnetic order, so another form may come lower under strain. Dipoles come from the stress less the perfect supercell's, averaged over the defect's own symmetry. Charged formation energies have Kumagai and Oba's correction, with r²SCAN's static permittivity and its slope in the strain. Their dipoles take the band edge's own slope, in place of the program's estimated offset. A barrier is a plain difference of energies.", "known_error": "This kind missed its check against measurements. The main methods missed five measured migration volumes, all small, by 93% of their mean size on average. Only one was in a host with a gap, germanium, where r²SCAN has the right sign but over twice the size. No saddle's anisotropy was checked. A migration volume can depend on the supercell's size, mostly in oxides and Ge. In r²SCAN a larger supercell changed 13 of 77 migration volumes by over 10% and 0.5 Å³, with a median of 19% among those. Ten of them were among the 32 in oxides, and two among the five in Ge.", "definitions": "Strain and stress are positive in tension. The conventional cell's a lies along x and its b in the plane of x and y, and tensors are listed as xx, yy, zz, yz, xz and xy. The elastic dipole is minus the formation energy's slope in the strain, with the atoms' chemical potentials fixed. The relaxation volume is that energy's slope in the pressure, where 1 Å³ is 6.24 meV/GPa. It's the crystal's change of volume at a fixed number of sites. An atom's listed neighbours are only its nearest, and may leave out bonds that are over about a tenth longer. A charged defect's values depend on where its electrons go, and have the Fermi level tied to the valence band's top unless they name the conduction band. Where a strain splits either edge, dipoles and slopes take its mean. The barrier is the saddle's energy over the lowest form's, which needn't lie beside it, and leaves out the defect's formation. The migration dipole is the saddle's less the mean over the lowest form's orientations, and a positive migration volume means that pressure raises the barrier. Under biaxial strain the crystal is a film on the named plane with a free face, and under uniaxial stress a bar along the named direction with free sides, both by linear elasticity. Slopes are for the printed orientation under each equivalent plane or direction. The series takes at each sign the one that lowers the energy most, as if the defect could turn, and does so for the form and the saddle separately, so it gives the easiest copy of this hop, which needn't be enough for long-range travel. The barrier's slopes hold only while a strain splits the lowest form's orientations by less than kT.", "notes": ["This charge needn't be the stable one at a given Fermi level."], "host_crystal": {"space_group": "F-43m", "a_b_c_Å": {"r²SCAN": [4.785, 4.785, 4.785], "HSE06": [4.771, 4.771, 4.771], "PBEsol": [4.768, 4.768, 4.768]}, "volume_per_atom_Å3": {"r²SCAN": 13.69, "HSE06": 13.58, "PBEsol": 13.55}, "bulk_modulus_GPa": {"r²SCAN": 140, "HSE06": 146, "PBEsol": 140}, "elastic_constants_in_r²SCAN_GPa": {"C11": 289, "C12": 66, "C44": 157}, "band_gap_eV": {"r²SCAN": 1.38, "HSE06": 1.82, "PBEsol": 1.08}, "gap_under_pressure_meV_per_GPa": {"r²SCAN": -7.0, "HSE06": -6.7, "PBEsol": -7.1}}, "lowest_form": {"charge": 1, "net_spin_μB": 0, "structure_in_r²SCAN": {"point_group_within_0.04_Å": "1", "in_words": "One Au lies between the sites, with 2 B at 2.05 to 2.19 Å, 3 As at 2.29 to 2.50 Å and 1 B at 2.35 Å. The host's other largest moves are As by 0.60 Å, B by 0.49 Å and As by 0.33 Å.", "nearest_atoms_Å": ["Au 0.00 0.00 0.00", "B 1.09 0.28 1.71", "B -1.81 0.58 -1.10", "As -0.72 2.18 -0.01", "B 0.81 -1.96 -1.01", "As 2.28 -0.79 0.29", "As -0.43 -0.72 -2.36"]}, "Bader_charges_and_volumes_in_r²SCAN": "Au -0.33 e and 17.4 Å³; the perfect host's As -0.21 e and 18.7 Å³; the perfect host's B +0.21 e and 8.7 Å³", "elastic_dipole_eV": {"r²SCAN": [24.1, 25.3, 23.4, -3.5, 6.1, -6.1], "HSE06": [24.2, 25.1, 23.4, -3.5, 6.3, -6.1], "PBEsol": [23.1, 24.1, 22.5, -3.3, 5.9, -5.5]}, "relaxation_volume_Å3": {"r²SCAN": 27.7, "HSE06": 26.7, "PBEsol": 26.5}, "relaxation_volume_with_the_Fermi_level_at_the_conduction_band_Å3": {"r²SCAN": 26.5, "HSE06": 25.6, "PBEsol": 25.4}}, "saddle": {"charge": 1, "net_spin_μB": 0, "structure_in_r²SCAN": {"point_group_within_0.04_Å": "mm2", "in_words": "One Au lies between the sites, with 1 B at 1.89 Å and 2 As at 2.28 Å. One B has 1 Au at 1.89 Å and 2 As at 1.95 Å, and lies 0.78 Å from a site of B, which in the perfect crystal has 4 neighbours at a mean 2.07 Å. The host's other largest moves are As by 0.62 Å and As by 0.62 Å.", "nearest_atoms_Å": ["B 0.00 0.00 0.94", "Au 0.00 0.00 -0.94", "As -1.30 -1.30 1.59", "As 1.30 1.30 1.59", "As 1.60 -1.60 -1.29", "As -1.60 1.60 -1.29"]}, "Bader_charges_and_volumes_in_r²SCAN": "Au -0.57 e and 20.2 Å³; B +0.49 e and 8.4 Å³", "elastic_dipole_eV": {"r²SCAN": [26.3, 26.3, 33.4, 0.0, 0.0, -11.2], "HSE06": [26.4, 26.4, 33.1, 0.0, 0.0, -11.3], "PBEsol": [24.9, 24.9, 31.2, 0.0, 0.0, -10.0]}, "relaxation_volume_Å3": {"r²SCAN": 32.7, "HSE06": 31.5, "PBEsol": 30.8}, "relaxation_volume_with_the_Fermi_level_at_the_conduction_band_Å3": {"r²SCAN": 31.5, "HSE06": 30.4, "PBEsol": 29.7}}, "hop": {"largest_moves_between_its_ends": "Au by (-1.3, -1.3, 0.0) Å", "barrier_eV": {"r²SCAN": 0.67, "HSE06": 0.76, "PBEsol": 0.81}, "migration_dipole_eV": {"r²SCAN": [2.0, 2.0, 9.1, 0.0, 0.0, -11.2], "HSE06": [2.1, 2.1, 8.8, 0.0, 0.0, -11.3], "PBEsol": [1.7, 1.7, 8.0, 0.0, 0.0, -10.0]}, "migration_volume_Å3": {"r²SCAN": 5.0, "HSE06": 4.8, "PBEsol": 4.3}, "slopes_of_the_barrier": {"meV_per_%_of_biaxial_strain": {"(0 0 1)": {"r²SCAN": 2, "HSE06": -1, "PBEsol": 8}, "(0 1 0), (1 0 0)": {"r²SCAN": -102, "HSE06": -99, "PBEsol": -88}}, "meV_per_%_of_strain_under_uniaxial_stress": {"[1 1 0]": {"r²SCAN": 115, "HSE06": 115, "PBEsol": 106}, "[1 -1 0]": {"r²SCAN": -113, "HSE06": -115, "PBEsol": -98}, "[1 0 -1], [0 1 1], [0 1 -1], [1 0 1]": {"r²SCAN": -50, "HSE06": -49, "PBEsol": -43}}}, "classical_rates_with_an_assumed_prefactor_of_1e13_per_s": {"at_400_°C": {"log10_of_hops_per_s": {"r²SCAN": 8.0, "HSE06": 7.3, "PBEsol": 7.0}, "factor_at_1_GPa_of_pressure": {"r²SCAN": 0.58, "HSE06": 0.6, "PBEsol": 0.63}, "range_of_the_methods_in_decades": 1.0}}}, "agreement_of_the_methods": "Each of the defect's volumes and slopes has 3 methods. Of the 9 that aren't close to zero, they agree on every sign, and their range is a median 8% of the largest size. With r²SCAN in a supercell of 512 sites with its own shape and k-point, the migration volume is 5.0 Å³ against 5.0, which differs by 0% of the host's volume per atom. Its dipole's components change by up to 0.0 eV and its principal values by 0.1, of at most 13.2. The barrier there is 0.66 eV against 0.67, a change of 2%.", "series_in_r²SCAN": {"hydrostatic_pressure": {"volume_change_%": [-1.5, 0.0, 1.5], "pressure_GPa": [2.18, 0.0, -2.04], "lowest_form": {"mean_distance_from_Au_to_its_2_nearest_B_Å": [2.114, 2.122, 2.129]}, "saddle": {"mean_distance_from_Au_to_its_1_nearest_B_Å": [1.888, 1.891, 1.894]}, "barrier_eV": [0.737, 0.671, 0.606]}, "biaxial_strain_on_(0 0 1)_unless_another_is_named": {"strain_%": [-2.0, -1.0, 0.0, 1.0, 2.0], "stress_GPa": [-7.02, -3.38, 0.0, 3.12, 6.01], "volume_change_per_unit_strain": 1.54, "lowest_form": {"plane": ["(0 1 0)", "(0 1 0)", null, "(0 0 1)", "(0 0 1)"], "mean_distance_from_Au_to_its_2_nearest_B_Å": [2.09, 2.106, 2.122, 2.126, 2.13]}, "saddle": {"plane": ["(0 0 1)", "(0 0 1)", null, "(0 1 0)", "(0 1 0)"], "mean_distance_from_Au_to_its_1_nearest_B_Å": [1.886, 1.888, 1.891, 1.894, 1.898]}, "barrier_eV": [0.704, 0.686, 0.671, 0.577, 0.475]}, "uniaxial_stress_along_[1 1 0]_unless_another_is_named": {"strain_%": [-1.0, 0.0, 1.0], "stress_GPa": [-3.29, 0.0, 3.1], "volume_change_per_unit_strain": 0.76, "lowest_form": {"direction": ["[1 0 -1]", null, "[1 -1 0]"], "mean_distance_from_Au_to_its_2_nearest_B_Å": [2.125, 2.122, 2.126]}, "saddle": {"direction": ["[1 1 0]", null, "[1 -1 0]"], "mean_distance_from_Au_to_its_1_nearest_B_Å": [1.89, 1.891, 1.892]}, "barrier_eV": [0.628, 0.671, 0.63]}}, "run_times": ["r²SCAN relaxation and search for lower states of the perfect supercell, in the DFT code (256 atoms): 276 s on 16 vCPUs (AMD EPYC).", "r²SCAN relaxation and search for lower states, in the DFT code (257 atoms): 872 s on 16 vCPUs (AMD EPYC 9755).", "r²SCAN relaxations and searches for lower states under strain of the perfect supercell, in the DFT code, 6 runs (256 atoms): 374 to 2,230 s each on 16 vCPUs (AMD EPYC, Intel Xeon).", "r²SCAN relaxations and searches for lower states under strain, in the DFT code (257 atoms): 4,878 s on 16 vCPUs (Intel Xeon 6975P-C).", "r²SCAN saddle search and search for lower states, in the DFT code (257 atoms): 2,011 s on 16 vCPUs (AMD EPYC 9755).", "r²SCAN saddle searches and searches for lower states under strain, in the DFT code (257 atoms): 4,172 s on 16 vCPUs (AMD EPYC 9755).", "HSE06 relaxation and search for lower states of the perfect supercell, in the DFT code (256 atoms): 41 s on one H200.", "HSE06 relaxation and search for lower states, in the DFT code (257 atoms): 53 s on one H100.", "HSE06 saddle search and search for lower states, in the DFT code (257 atoms): 51 s on one H100.", "PBEsol relaxation and search for lower states of the perfect supercell, in the DFT code (256 atoms): 328 s on 16 vCPUs (AMD EPYC 9755).", "PBEsol relaxation and search for lower states, in the DFT code (257 atoms): 248 s on 16 vCPUs (Intel Xeon 6975P-C).", "PBEsol saddle search and search for lower states, in the DFT code (257 atoms): 322 s on 16 vCPUs (Intel Xeon 6975P-C).", "r²SCAN relaxation and search for lower states of the perfect supercell, in the DFT code (512 atoms): 660 s on 32 vCPUs (Intel Xeon 6975P-C).", "r²SCAN relaxation and search for lower states, in the DFT code (513 atoms): 1,402 s on 32 vCPUs (Intel Xeon 6975P-C).", "r²SCAN saddle search and search for lower states, in the DFT code (513 atoms): 1,331 s on 32 vCPUs (AMD EPYC 9755)."]}